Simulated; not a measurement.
{"formula": "InGa2CrS6", "space_group": "C2/c", "property": "band gap and magnetic moments under pressure", "method": {"name": "r²SCAN, from cells of slightly less and more volume with the shape and atoms relaxed, at 0 K", "program": "dft", "known_error": "In our tests of r²SCAN on nine mostly stiff crystals without moments, the gap's dE/d ln V was on average 1.0 eV from the measured one and its dE/dP 7 meV per GPa, though a soft crystal's error per GPa can be many times that, and those tests say nothing of a magnet's slopes."}, "notes": ["The remaining notes are on the crystal's structure and ground state.", "r²SCAN can choose the wrong magnetic order, or give one to a crystal that really has none."], "caution": "Some of these results are doubtful; see the notes after them.", "structure": {"cell": {"a": 11.912, "b": 10.943, "c": 6.369, "beta": 101.62}, "sites": [["In", "4e", 0, 0.2309, 0.25], ["Ga", "8f", 0.191, 0.0947, 0.8001], ["Cr", "4e", 0, 0.5887, 0.25], ["S", "8f", 0.1086, 0.4201, 0.1161], ["S", "8f", 0.1262, 0.2677, 0.6232], ["S", "8f", 0.132, 0.0765, 0.1128]], "relaxed_in": "r²SCAN", "starting_structure": "a calculated one from the Alexandria database"}, "values": {"gap_slope_with_pressure_meV_per_GPa": null, "gap_slope_with_log_volume_eV": null, "least_direct_gap_slope_with_log_volume_eV": -1.79, "log_moment_slope_with_log_volume": 0.38, "hydrostatic_bulk_modulus_GPa": 76.9}, "ground_state": {"method": "r²SCAN", "program": "dft", "energy_above_hull_meV_per_atom": 48, "band_gap_eV": 1.35, "magnetic_order": "antiferromagnetic"}, "notes_on_the_results": {"notes": ["With 2% less and more volume (steps of 0.02 in ln V), and the shape and atoms relaxed, in the same magnetic order, the pressure changes by +1.61 and −1.47 GPa, which is a bulk modulus of 76.9 GPa. Each 1% of volume changes a by 0.38%, b by 0.32% and c by 0.31%, and the angles too.", "The r²SCAN gap changes by +38 meV when squeezed and by −56 meV when stretched. Those make no single slope, as the top of the valence bands moves to another k-point when squeezed. The squeezed side alone gives a dE/d ln V of −1.92 eV and the stretched side −2.81, and neither counts as a result.", "The least direct gap changes by +36 meV when squeezed and by −36 meV when stretched, so its dE/d ln V is −1.79 eV and its dE/dP is 23.2 meV per GPa.", "The integral of the spin density's size, which is 0.36 μB per atom, changes by −0.74% when squeezed and by +0.78% when stretched, so d ln m/d ln V is 0.38.", "The remaining notes are on the crystal's structure and ground state.", "Without a U, the gap in r²SCAN of a compound with moments on an open d shell can be several times too narrow."]}, "run_times": {"this_property": ["r²SCAN relaxation in a fixed cell, 9 runs (40 atoms, 48 k-points, spin-polarised): from 1.7 min (3 steps) to 3.1 min (5 steps) on 16 vCPUs (AMD EPYC), summing to 23 min.", "r²SCAN single point with band energies, 3 runs (40 atoms, 48 k-points, spin-polarised): from 72 s to 1.8 min (both of those: bands at 50 k-points) on 16 vCPUs (AMD EPYC), summing to 4.3 min.", "Together these used 7.4 vCPU-hours."]}}